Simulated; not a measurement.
{"formula": "Ca2BiGaO6", "space_group": "P2_1/c", "property": "point defect", "of": {"defect": "N on O's site", "site": ["O", "4e", 0.3626, 0.2083, 0.0536]}, "method": {"name": "DD-RSH-CAM supercell at one k-point, with the atoms held where r²SCAN left them after a search in PBEsol, and corrected for its size", "program": "VASP 6.6.1, with our DFT code for the band gap and the permittivities, and pydefect 0.10.1 for the correction", "known_error": "Four deep acceptors' levels were 0.4 to 1.2 eV deeper than measured."}, "notes": ["In our tests on nine oxides of Zn, Cd or main-group metals, DD-RSH-CAM's gap was always wider than the measured one, by 0.7 eV on average. So this gap may be too wide, and levels may lie nearer one edge or both than is given.", "The remaining notes are on the crystal's structure and ground state.", "The gap in r²SCAN is typically 20 to 30% too narrow, by our tests."], "caution": "Some of these results are doubtful; see the notes after them.", "structure": {"cell": {"a": 5.487, "b": 5.65, "c": 9.539, "beta": 124.71}, "sites": [["Ca", "4e", 0.2663, 0.0554, 0.7512], ["Bi", "2a", 0, 0, 0], ["Ga", "2d", 0.5, 0, 0.5], ["O", "4e", 0.1553, 0.0369, 0.2575], ["O", "4e", 0.2585, 0.6955, 0.0529], ["O", "4e", 0.3626, 0.2083, 0.0536]], "relaxed_in": "r²SCAN", "starting_structure": "a calculated one from the Alexandria database"}, "values": {"host_band_gap_eV": 3.61, "stable_charges": null, "transition_levels": [{"charges": "+3/+2", "above_valence_band_eV": 2.28, "below_conduction_band_eV": 1.33}, {"charges": "+2/0", "above_valence_band_eV": null, "below_conduction_band_eV": null}, {"charges": "0/-1", "above_valence_band_eV": 3.14, "below_conduction_band_eV": 0.48}]}, "ground_state": {"method": "r²SCAN", "program": "our DFT code", "energy_above_hull_meV_per_atom": 8, "magnetic_order": "none"}, "notes_on_the_results": {"notes": ["Charges from +3 to −1 were calculated, in a supercell of 80 atoms whose images lie 11.0 Å apart. There, at one mean-value k-point, away from Γ, VASP relaxed 21 defect structures with PBEsol, and then, with r²SCAN, the best at each charge that the defect held. A relaxation stops, often at its first step in the second functional, once it is predicted to gain under 4 meV more in the first or 8 meV in the second, and that gain is counted. One that runs out of steps may have up to 50 meV left. The size correction (after Kumagai and Oba) uses a static permittivity of 17 to 24 by axis. Of three sites it is on the one that is lowest at a charge of −1, by 0.06 and 0.06 eV in PBEsol. Its other charges were started only there, and on another site its levels may differ.", "VASP then ran DD-RSH-CAM on five of the defect's structures and on the perfect cell, with the atoms held. Those are the states that were stable in r²SCAN or might become so, and the hybrid hasn't tested any other charge. The valence-band top is the perfect cell's highest level, moved by r²SCAN's step from its k-point to the true top, and the gap of 3.6 eV is DD-RSH-CAM's by our DFT code. These values leave out spin–orbit coupling, which widens the ground state's gap by 0.02 eV. DD-RSH-CAM's share of exact exchange falls from 100% at short range to 21% at long range, which is the inverse of the crystal's electronic permittivity, and is half way between at 0.3 Å.", "The study in r²SCAN has these doubts. The closed shell at a charge of +1 came out unstable beside a stable open one, from whose structure it wasn't started. So a lower form or spin of it may have been missed, and its energy and levels aren't settled. The hybrid ran only on its structures, so a level beside a charge of +1 isn't settled here either.", "As the Fermi level rises through the gap, the defect's charge seems to go from +3 to +2, then 0, then −1. (+3/+2) lies 2.28 eV above the valence-band top and 1.33 eV below the conduction-band bottom. (+2/0) isn't settled, and came out 2.59 eV above the valence-band top and 1.03 eV below the conduction-band bottom. It takes more than one electron at once (negative U), and there the charge +1 lies 0.28 eV higher. (0/−1) lies 3.14 eV above the valence-band top and 0.48 eV below the conduction-band bottom.", "Counting from the valence-band top, the study from r²SCAN's energies, in HSE06's gap of 2.7 eV, has (+3/+2) at 1.46 eV; (+2/0) at 1.88 eV; (0/−1) at 2.32 eV. That puts (+3/+2) 1.28 eV, (+2/0) 0.86 eV and (0/−1) 0.42 eV below HSE06's conduction-band bottom. Not all of that study's levels are settled.", "At a charge of −1, it has 1 Ga at 1.95 Å, 1 Bi at 2.07 Å and 3 Ca at 2.33 to 2.70 Å, where O had 1 Ga at 2.00 Å, 1 Bi at 2.11 Å and 3 Ca at 2.35 to 2.76 Å. At a charge of 0, with one unpaired electron and 78% of the atoms' spin on one N, it has 1 Ga at 2.00 Å, 1 Bi at 2.17 Å and 3 Ca at 2.38 to 2.82 Å, where O had 1 Ga at 2.00 Å, 1 Bi at 2.11 Å and 3 Ca at 2.35 to 2.76 Å. At a charge of +2, with one unpaired electron and 58% of the atoms' spin on one N, it has 1 O at 1.36 Å, 1 Ga at 2.12 Å and 2 Ca at 2.50 to 2.59 Å, where O had 1 Ga at 2.00 Å, 1 Bi at 2.11 Å and 3 Ca at 2.35 to 2.76 Å (of which 1 Ca is now 3.38 Å away and 1 Bi is now 2.41 Å away), and lies 0.6 Å off the site, and one O atom has moved 1.2 Å towards the defect's site. At a charge of +3, it has 2 O at 1.33 Å and 1 Ga at 1.92 Å, where O had 1 Ga at 2.00 Å, 1 Bi at 2.11 Å and 3 Ca at 2.35 to 2.76 Å (of which 3 Ca are now 3.10 to 3.83 Å away and 1 Bi is now 2.89 Å away), and lies 1.5 Å off the site, and 2 O atoms have moved 0.6 to 0.8 Å off their sites.", "At a charge of +2, DD-RSH-CAM leaves a force of 1.6 eV/Å, net of any in the perfect cell, on an atom, so that state might gain up to some tenths of an eV by relaxing.", "No charge more positive than +3 was calculated, though it may reach one, so a level may be missing. Only the nearest neighbours are listed, so longer bonds may be left out."]}, "run_times": {"this_property": ["Our DFT code, r²SCAN DFPT permittivity and Born charges with their ground state (20 atoms, 75 k-points, further k-points of its own for the field's response): 60 s on 16 vCPUs (Intel Xeon).", "Our DFT code, RPA@r²SCAN dielectric matrix at one q-point with its ground state (20 atoms, 2 k-points, 1,014 empty bands, 150 eV screening cutoff): 28 s on 16 vCPUs (Intel Xeon).", "Our DFT code, DD-RSH-CAM single point (20 atoms, 40 k-points): 1.8 min on 16 vCPUs (Intel Xeon).", "Our DFT code, DD-RSH-CAM's screened stand-in single point with band energies (20 atoms, 40 k-points, bands at 3 k-points): 2.9 min on 16 vCPUs (Intel Xeon).", "Our DFT code, r²SCAN single point (20 atoms, 36 k-points): 17 s on 4 vCPUs (Intel Xeon).", "Our DFT code, HSE06 single point with band energies (20 atoms, 40 k-points, bands at 3 k-points): 2.1 min on 16 vCPUs (Intel Xeon).", "Our DFT code, r²SCAN single point with band energies (20 atoms, 72 k-points, bands at 4 k-points): 31 s on 4 vCPUs (Intel Xeon).", "Our DFT code, r²SCAN DFPT Γ-point phonons, permittivity and Born charges with their ground state (20 atoms, 75 k-points, further k-points of its own for the field's response): 2.8 min on 16 vCPUs (Intel Xeon).", "pydefect, finite-size charge corrections, 27 runs: 2 to 3 s each on 4 vCPUs (AMD EPYC), summing to 65 s.", "Its runs, timed or not, include those on the perfect crystal, and the semilocal search for the defect's structures."]}}